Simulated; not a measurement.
{"formula": "Rb3Dy3TeS8", "space_group": "R-3m", "property": "effective masses", "method": {"name": "r²SCAN+rVV10 without spin–orbit coupling or phonons, as the bare bands' conductivity masses, averaged over each edge's carriers at 300 K", "program": "Our DFT code and BoltzTraP2 26.3.1", "known_error": "We have no test with 4f electrons in the core, and in our tests against HSE06 with spin–orbit coupling, r²SCAN's mean masses were 8% off for the electrons of 12 semiconductors and 13% off for the holes of nine, which were mostly too light."}, "notes": ["A carrier's mass is the harmonic mean over directions.", "The distance to the next band is the least at one k-point, among the states within 0.1 eV of the edge.", "Spin–orbit coupling on its heavy atoms can change the masses markedly.", "Real 4f levels, which are left out, can lie within the gap, and then take the place of a band edge.", "Coordinates of k are in the reciprocal axes of the conventional cell.", "The remaining notes are on the crystal's structure and ground state.", "Dy is calculated as trivalent, with its 4f electrons held in the core, so their moment and levels are left out. Its PAW file is pslibrary's, regenerated with an added f projector that was set by agreement with VASP.", "The gap in r²SCAN+rVV10 is usually too narrow, but the 4f levels that are left out, above all Pr's and Tb's, can really lie inside a wide gap, and make the real one narrower still.", "The ground state's values with spin–orbit coupling are our DFT code's without it, plus the changes that VASP finds in r²SCAN, since our DFT code can't add it with our PAW files that hold 4f electrons in the core."], "values": {"electron_mass_mₑ": 0.52, "electron_masses_by_direction_mₑ": {"in the ab plane": 0.39, "along c": 1.5}, "electron_density_of_states_mass_mₑ": 1.2, "effective_density_of_conduction_states_at_300_K_per_cm3": 3.4e+19, "conduction_bottom_at": "zone-boundary point k = (0, 0, 1.5)", "distance_to_the_next_conduction_band_eV": 0.62, "hole_mass_mₑ": 1.2, "hole_masses_by_direction_mₑ": {"in the ab plane": 0.83, "along c": 9.8}, "hole_density_of_states_mass_mₑ": 5.2, "effective_density_of_valence_states_at_300_K_per_cm3": 3e+20, "valence_top_at": "near k = (0.27, 0.37, 0.97)", "distance_to_the_next_valence_band_eV": 0.53}, "structure": {"cell": {"a": 7.967, "c": 23.177}, "sites": [["Rb", "9d", 0.5, 0, 0.5], ["Dy", "9e", 0.5, 0, 0], ["Te", "3a", 0, 0, 0], ["S", "6c", 0, 0, 0.2694], ["S", "18h", 0.163, 0.837, 0.0632]], "relaxed_in": "r²SCAN+rVV10", "starting_structure": "a calculated one from the Alexandria database"}, "ground_state": {"method": "r²SCAN+rVV10", "program": "our DFT code", "energy_above_hull_meV_per_atom": 14, "magnetic_order_without_4f_moments": "none"}, "run_times": {"this_property": ["Our DFT code, r²SCAN+rVV10 single point with band energies, 5 runs (15 atoms, 25 k-points): from 5 s (bands at 24 k-points) to 61 s (bands at 320 k-points) on 16 vCPUs (Intel Xeon), summing to 3.4 min.", "Our DFT code, r²SCAN+rVV10 single point with band energies (15 atoms, 25 k-points, bands at 1 k-point): 15 s on 4 vCPUs (Intel Xeon).", "BoltzTraP2, band interpolation and Boltzmann transport (15 atoms, 3 bands, 371 irreducible k-points): 4 s on 4 vCPUs (Intel Xeon).", "Together these used 56 vCPU-minutes."]}}